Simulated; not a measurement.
{"formula": "Sr2Rh3Ir", "space_group": "R-3m", "property": "electric field gradients and quadrupole couplings", "method": {"name": "r²SCAN", "program": "our DFT code", "known_error": "In our tests on 74 crystals, none a known magnet or with a U, 83 quadrupole couplings lay typically 10% from the measured ones, but small ones can be far off, and in four salts with nearly degenerate d orbitals Fe's Mössbauer splittings were mostly 1.6 to 3 times too large."}, "notes": ["The gradients are for atoms at rest. Vzz is the tensor's principal value of largest size. A coupling is the size of eQVzz/h, for the isotope's tabulated quadrupole moment Q (Stone, IAEA, INDC(NDS)-0833, 2021). The gradients are calculated with harder PAW data than usual, which can change the gradients at elements other than Ir by about a tenth.", "Spin–orbit coupling is left out, which can move the gradients at and beside Ir. In our tests it moved some heavy elements' by next to nothing, and Bi's in Bi₂Se₃ by over half.", "The gradient at Ir is less sure than the known error says. In our repeats of gradients over 0.3 × 10²¹ V/m² that passed our other checks, our DFT code's and VASP's sizes differed by over a quarter at 17 of 48 sites of Ni and 12 of 44 of Ir, against 4% of all others.", "The gradients are those of the magnetic state, whose order, uneven filling of the orbitals or slight distortion can give a site a gradient or an asymmetry that the structure's symmetry forbids. Where it makes a site's atoms differ, the largest is given. An NQR line leaves out the hyperfine field of that order, which would split it.", "The remaining notes are on the crystal's structure and ground state.", "The magnetic orders were compared without spin–orbit coupling, which is strong on Ir, and can change which is lowest."], "caution": "Some of these results are doubtful; see the notes after them.", "values": {"sites": {"Sr": {"Vzz_1e21_V_per_m2": 1.01, "asymmetry": 0.0, "isotope": "87Sr", "quadrupole_coupling_size_MHz": 7.43, "highest_NQR_line_MHz": 1.24}, "Rh": {"Vzz_1e21_V_per_m2": -4.04, "asymmetry": 0.26}}}, "structure": {"cell": {"a": 5.49, "c": 13.092}, "sites": [["Sr", "6c", 0, 0, 0.3744], ["Rh", "9d", 0.5, 0, 0.5], ["Ir", "3a", 0, 0, 0]], "relaxed_in": "r²SCAN", "starting_structure": "a calculated one from the Alexandria database"}, "ground_state": {"method": "r²SCAN", "program": "our DFT code", "energy_above_hull_meV_per_atom": 7, "magnetic_order": "ferromagnetic", "kind_of_order_is_decided_in_this_method": false}, "notes_on_the_results": {"notes": ["By Löwdin's projections, Ir's d orbitals hold 7.96 electrons, and dxy + dx²−y² − (dxz + dyz)/2 − dz² is +0.31, with z along the axis of Vzz. These counts move charge from anions to cations, so they compare only between sites with like neighbours, and to about 0.03 electron. A positive imbalance makes Vzz more positive, but uneven p orbitals, which aren't counted, often outweigh it.", "At Sr and Rh, a coarser mesh of k-points may change the gradient by up to a quarter, or by 0.04 × 10²¹ V/m² where it is small.", "The remaining notes are on the crystal's structure and ground state.", "The magnetic order is undecided, since the lowest states are too close to rank with confidence. DFT often gives a metal weak moments that the real one lacks, so this one's may not be real.", "Spin–orbit coupling takes the ground state's largest spin moment from 0.35 to 0.24 μB."]}, "run_times": {"this_property": ["Our DFT code, r²SCAN single point with electric field gradients, 2 runs (6 atoms, spin-polarised, 800 eV cutoff): 76 s (12×12×12 k-mesh) and 86 s (15×15×15 k-mesh) on 16 vCPUs (AMD EPYC).", "Our DFT code, r²SCAN single point (6 atoms, 9×9×9 k-mesh, spin-polarised): 44 s on 4 vCPUs (AMD EPYC).", "Together these used 46 vCPU-minutes."]}}